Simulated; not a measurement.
{"series": "The ions of IrF₂₋ₙ(NH2)ₙ, in the gas", "what_changes": "the number of F ligands that NH2 replaces, n", "about": "These values are gathered from the members' own records, and the series may have further members that aren't given here. A pair of members is compared in the methods that have both. The methods disagree on it if two put it in opposite orders, each by more than any stated margin, and it's otherwise too close to tell if one is within that margin. Signs are counted likewise. A percentage is null where the mean size is within the margin. Agreement between methods doesn't show that they're right.", "quantities": [{"quantity": "the vertical ionisation energy, in eV", "methods_and_checks": ["Single points in PySCF, in a triple-zeta basis with diffuse functions (quadruple zeta for CCSD(T)), on ωB97X-D3(BJ) structures, with a shared spin–orbit shift and, unless the value is vertical, zero-point energy. A member may never have been made. The check that follows covers only the members that are marked as within it. On 24 measured vertical ionisation energies of transition metals' compounds (d⁰ and d¹⁰ halides and oxides, metallocenes and two carbonyls), ωB97M-V is off by a mean of 0.22 eV (2.3%), which passes the limit of 5% that was set beforehand, as do its trends."], "members": [{"member": "IrF2", "ωB97M-V": 10.76, "PBE0-D3(BJ)": 10.53, "r²SCAN-D4": 10.16, "B2GP-PLYP-D3(BJ)": 10.62, "CCSD(T)": 10.57}, {"member": "IrF(NH2)", "note": "In the reference determinant of CCSD(T), IrF(NH2)⁺ at the neutral's structure is a mixture of spins (⟨S²⟩ is 2.23, against 2.00 for a pure triplet), which makes CCSD(T) and B2GP-PLYP-D3(BJ) less sure. The quartet of IrF(NH2) lies too close to its doublet to be sure of its spin. Its own record has more doubts.", "ωB97M-V": 9.05, "PBE0-D3(BJ)": 9.0, "r²SCAN-D4": 9.07, "B2GP-PLYP-D3(BJ)": 9.35, "CCSD(T)": 9.15}, {"member": "Ir(NH2)2", "ωB97M-V": 8.19, "PBE0-D3(BJ)": 8.01, "r²SCAN-D4": 7.96, "B2GP-PLYP-D3(BJ)": 8.1, "CCSD(T)": 8.07}], "agreement": {"margin": 0.05, "all methods": {"on_each_member's_sign": {"agree": 3, "disagree": 0}, "on_each_pair's_order": {"agree": 3, "disagree": 0}}, "PBE0-D3(BJ) against ωB97M-V": {"on_each_member's_sign": {"agree": 3, "disagree": 0}, "on_each_pair's_order": {"agree": 3, "disagree": 0}, "mean_difference": -0.153, "mean_absolute_difference_as_percent_of_the_mean_size": 1.6, "mean_absolute_difference_in_changes_between_members_as_percent_of_their_mean_size": 7.0}, "r²SCAN-D4 against ωB97M-V": {"on_each_member's_sign": {"agree": 3, "disagree": 0}, "on_each_pair's_order": {"agree": 3, "disagree": 0}, "mean_difference": -0.27, "mean_absolute_difference_as_percent_of_the_mean_size": 3.0, "mean_absolute_difference_in_changes_between_members_as_percent_of_their_mean_size": 24.1}, "B2GP-PLYP-D3(BJ) against ωB97M-V": {"on_each_member's_sign": {"agree": 3, "disagree": 0}, "on_each_pair's_order": {"agree": 3, "disagree": 0}, "mean_difference": 0.0233, "mean_absolute_difference_as_percent_of_the_mean_size": 1.9, "mean_absolute_difference_in_changes_between_members_as_percent_of_their_mean_size": 17.1}, "CCSD(T) against ωB97M-V": {"on_each_member's_sign": {"agree": 3, "disagree": 0}, "on_each_pair's_order": {"agree": 3, "disagree": 0}, "mean_difference": -0.07, "mean_absolute_difference_as_percent_of_the_mean_size": 1.5, "mean_absolute_difference_in_changes_between_members_as_percent_of_their_mean_size": 11.3}}}, {"quantity": "the adiabatic ionisation energy, in eV", "methods_and_checks": ["Single points in PySCF, in a triple-zeta basis with diffuse functions (quadruple zeta for CCSD(T)), on ωB97X-D3(BJ) structures, with a shared spin–orbit shift and, unless the value is vertical, zero-point energy. A member may never have been made. Each ion has the lowest form that any start reached. Other isomers weren't searched for, and may lie lower. The check that follows covers only the members that are marked as within it. On 23 measured adiabatic ionisation energies of transition metals' compounds (small oxides, carbonyls, Cp compounds and three monofluorides), ωB97M-V is off by a mean of 0.22 eV (2.9%), which passes the limit of 5% that was set beforehand, as do its trends."], "members": [{"member": "IrF2", "ωB97M-V": 10.7, "PBE0-D3(BJ)": 10.46, "r²SCAN-D4": 10.11, "B2GP-PLYP-D3(BJ)": 10.56, "CCSD(T)": 10.53}, {"member": "IrF(NH2)", "note": "The quartet of IrF(NH2) lies too close to its doublet to be sure of its spin. In the reference determinant of B2GP-PLYP-D3(BJ), IrF(NH2) is a mixture of spins (⟨S²⟩ is 1.01, against 0.75 for a pure doublet), which makes B2GP-PLYP-D3(BJ) less sure. Its own record has more doubts.", "ωB97M-V": 9.04, "PBE0-D3(BJ)": 8.98, "r²SCAN-D4": 9.06, "B2GP-PLYP-D3(BJ)": 9.3, "CCSD(T)": 9.15}, {"member": "Ir(NH2)2", "note": "The singlet of Ir(NH2)2⁺ lies too close to its triplet to be sure of its spin.", "ωB97M-V": 8.03, "PBE0-D3(BJ)": 7.9, "r²SCAN-D4": 7.87, "B2GP-PLYP-D3(BJ)": 7.98, "CCSD(T)": 8.09}], "agreement": {"margin": 0.05, "all methods": {"on_each_member's_sign": {"agree": 3, "disagree": 0}, "on_each_pair's_order": {"agree": 3, "disagree": 0}}, "PBE0-D3(BJ) against ωB97M-V": {"on_each_member's_sign": {"agree": 3, "disagree": 0}, "on_each_pair's_order": {"agree": 3, "disagree": 0}, "mean_difference": -0.143, "mean_absolute_difference_as_percent_of_the_mean_size": 1.5, "mean_absolute_difference_in_changes_between_members_as_percent_of_their_mean_size": 6.7}, "r²SCAN-D4 against ωB97M-V": {"on_each_member's_sign": {"agree": 3, "disagree": 0}, "on_each_pair's_order": {"agree": 3, "disagree": 0}, "mean_difference": -0.243, "mean_absolute_difference_as_percent_of_the_mean_size": 2.8, "mean_absolute_difference_in_changes_between_members_as_percent_of_their_mean_size": 22.8}, "B2GP-PLYP-D3(BJ) against ωB97M-V": {"on_each_member's_sign": {"agree": 3, "disagree": 0}, "on_each_pair's_order": {"agree": 3, "disagree": 0}, "mean_difference": 0.0233, "mean_absolute_difference_as_percent_of_the_mean_size": 1.6, "mean_absolute_difference_in_changes_between_members_as_percent_of_their_mean_size": 15.0}, "CCSD(T) against ωB97M-V": {"on_each_member's_sign": {"agree": 3, "disagree": 0}, "on_each_pair's_order": {"agree": 3, "disagree": 0}, "mean_difference": 0.0, "mean_absolute_difference_as_percent_of_the_mean_size": 1.2, "mean_absolute_difference_in_changes_between_members_as_percent_of_their_mean_size": 10.5}}}, {"quantity": "the adiabatic electron affinity, in eV", "methods_and_checks": ["Single points in PySCF, in a triple-zeta basis with diffuse functions (quadruple zeta for CCSD(T)), on ωB97X-D3(BJ) structures, with a shared spin–orbit shift and, unless the value is vertical, zero-point energy. A member may never have been made. Each ion has the lowest form that any start reached. Other isomers weren't searched for, and may lie lower. The check that follows covers only the members that are marked as within it. On 36 measured adiabatic electron affinities of transition metals' compounds (mostly oxides and carbonyls, with only two halides), ωB97M-V is off by a mean of 0.20 eV (9.8%), which passes the limit of 12% that was set beforehand, as do its trends."], "members": [{"member": "IrF2", "note": "In r²SCAN-D4 the adiabatic affinity is above the vertical detachment energy, by up to 0.21 eV in electronic energy, which a method's own lowest structures and states couldn't give. These are single points on ωB97X-D3(BJ)'s, so at least one of the two values is poor there.", "ωB97M-V": 2.5, "PBE0-D3(BJ)": 2.55, "r²SCAN-D4": 2.8, "B2GP-PLYP-D3(BJ)": 2.72, "CCSD(T)": 2.78}, {"member": "IrF(NH2)", "note": "The quartet of IrF(NH2) lies too close to its doublet to be sure of its spin. In the reference determinant of B2GP-PLYP-D3(BJ), IrF(NH2) is a mixture of spins (⟨S²⟩ is 1.01, against 0.75 for a pure doublet), which makes B2GP-PLYP-D3(BJ) less sure.", "ωB97M-V": 1.9, "PBE0-D3(BJ)": 1.83, "r²SCAN-D4": 1.76, "B2GP-PLYP-D3(BJ)": 1.93, "CCSD(T)": 1.92}, {"member": "Ir(NH2)2", "note": "In B2GP-PLYP-D3(BJ) the vertical affinity is above the adiabatic one, by up to 0.14 eV in electronic energy, which a method's own lowest structures and states couldn't give. These are single points on ωB97X-D3(BJ)'s, so at least one of the two values is poor there. In the reference determinant of CCSD(T), Ir(NH2)2⁻ is a mixture of spins (⟨S²⟩ is 0.29, against 0.00 for a pure singlet), which makes CCSD(T) and B2GP-PLYP-D3(BJ) less sure.", "ωB97M-V": 1.08, "PBE0-D3(BJ)": 1.07, "r²SCAN-D4": 1.04, "B2GP-PLYP-D3(BJ)": 1.13, "CCSD(T)": 1.28}], "agreement": {"margin": 0.05, "all methods": {"on_each_member's_sign": {"agree": 3, "disagree": 0}, "on_each_pair's_order": {"agree": 3, "disagree": 0}}, "PBE0-D3(BJ) against ωB97M-V": {"on_each_member's_sign": {"agree": 3, "disagree": 0}, "on_each_pair's_order": {"agree": 3, "disagree": 0}, "mean_difference": -0.01, "mean_absolute_difference_as_percent_of_the_mean_size": 2.4, "mean_absolute_difference_in_changes_between_members_as_percent_of_their_mean_size": 8.5}, "r²SCAN-D4 against ωB97M-V": {"on_each_member's_sign": {"agree": 3, "disagree": 0}, "on_each_pair's_order": {"agree": 3, "disagree": 0}, "mean_difference": 0.04, "mean_absolute_difference_as_percent_of_the_mean_size": 8.8, "mean_absolute_difference_in_changes_between_members_as_percent_of_their_mean_size": 31.0}, "B2GP-PLYP-D3(BJ) against ωB97M-V": {"on_each_member's_sign": {"agree": 3, "disagree": 0}, "on_each_pair's_order": {"agree": 3, "disagree": 0}, "mean_difference": 0.1, "mean_absolute_difference_as_percent_of_the_mean_size": 5.5, "mean_absolute_difference_in_changes_between_members_as_percent_of_their_mean_size": 13.4}, "CCSD(T) against ωB97M-V": {"on_each_member's_sign": {"agree": 3, "disagree": 0}, "on_each_pair's_order": {"agree": 3, "disagree": 0}, "mean_difference": 0.167, "mean_absolute_difference_as_percent_of_the_mean_size": 9.1, "mean_absolute_difference_in_changes_between_members_as_percent_of_their_mean_size": 18.3}}}, {"quantity": "the peak of the total cross section for ionisation by electrons, in Å²", "methods_and_checks": ["The binary-encounter-Bethe (BEB) model, on PySCF's Hartree–Fock orbitals with its threshold moved to DFT's ionisation energy, or on G₀W₀'s levels from ωB97X-D3(BJ). Both have core potentials beyond Ne. On 1 measured peak cross section of a transition metal's compound, BEB on Hartree–Fock's levels is off by 0.30 Å² (2.0%), but that is too few to judge."], "members": [{"member": "IrF2", "BEB on Hartree–Fock's levels": 6.85, "BEB on G₀W₀'s levels": 8.43}, {"member": "IrF(NH2)", "note": "The quartet of IrF(NH2) lies too close to its doublet to be sure of its spin. In the reference determinant of B2GP-PLYP-D3(BJ), IrF(NH2) is a mixture of spins (⟨S²⟩ is 1.01, against 0.75 for a pure doublet), which makes B2GP-PLYP-D3(BJ) less sure.", "BEB on Hartree–Fock's levels": 8.76, "BEB on G₀W₀'s levels": 10.7}, {"member": "Ir(NH2)2", "BEB on Hartree–Fock's levels": 11.3, "BEB on G₀W₀'s levels": 13.6}], "agreement": {"BEB on G₀W₀'s levels against BEB on Hartree–Fock's levels": {"on_each_member's_sign": {"agree": 3, "disagree": 0}, "on_each_pair's_order": {"agree": 3, "disagree": 0}, "mean_difference": 1.94, "mean_absolute_difference_as_percent_of_the_mean_size": 21.6, "mean_absolute_difference_in_changes_between_members_as_percent_of_their_mean_size": 16.2}}}, {"quantity": "the mean static electronic polarisability, in Å³", "methods_and_checks": ["ωB97M-V without its VV10 term, in PySCF, with all electrons in x2c-TZVPPall and diffuse functions. The polarisability is the electronic part alone, from the dipole in small static fields. The check that follows covers only the members that are marked as within it. On 16 measured polarisabilities (of hydrides, halides, three metallocenes and OsO4), ωB97M-V is off by a mean of 0.31 Å³ (3.6%), which passes the limit of 6% that was set beforehand, as do its trends."], "members": [{"member": "IrF2", "ωB97M-V": 4.98}, {"member": "IrF(NH2)", "note": "The quartet of IrF(NH2) lies too close to its doublet to be sure of its spin. In the reference determinant of B2GP-PLYP-D3(BJ), IrF(NH2) is a mixture of spins (⟨S²⟩ is 1.01, against 0.75 for a pure doublet), which makes B2GP-PLYP-D3(BJ) less sure.", "ωB97M-V": 7.48}, {"member": "Ir(NH2)2", "ωB97M-V": 9.59}]}]}